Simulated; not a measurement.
{"formula": "Ag5Zn4Ga2", "space_group": "C2/m", "property": "orbital make-up of the electronic states", "method": {"name": "r²SCAN, with Löwdin's projections of the states", "program": "our DFT code", "known_error": "In our tests on 61 crystals, our DFT code and VASP agreed within 0.05 eV on a centre and 1 point on a share nine times in ten, but another choice of orbitals often changes a share by 10 to 60% of itself, and typically moves a centre by 0.1 eV, or by 0.3 for an early metal's d and 0.7 for a metal's p."}, "notes": ["Our DFT code projects the states on free atoms' orbitals, made orthogonal by Löwdin's method, and our own script averages over energy, so counts and shares are approximate.", "A shell's centre is the mean energy of the middle 80% of its filled states, over all its element's atoms, and its marks are the means around their 10% and 90% points. Its count includes its share of the bonds, so a formally empty shell has one too.", "In our tests against measurement (in arXiv:1505.05245 and arXiv:2007.11150), r²SCAN put the d states of Zn and Cd 1.6 to 3.2 eV too high.", "Energies are from the Fermi level, and states are counted down to −12 eV, or −17 for Zn 3d, Ga 4s and Ga 4p. A shell may have gaps between its marks, so its centre is a mean and needn't be a level. Weight in a distant band can pull a mark far out, and the centre too.", "Densities of states are of both spins, and are converged to about 5%, except beside narrow peaks and in dips. Those at the Fermi level are averaged over about 0.1 eV, so beside a steep edge they take in its tail."], "caution": "Some of these results are doubtful; see the notes after them.", "structure": {"cell": {"a": 9.033, "b": 4.044, "c": 9.868, "beta": 103.78}, "sites": [["Ag", "2a", 0, 0, 0], ["Ag", "4i", 0.2795, 0, 0.9015], ["Ag", "4i", 0.3647, 0, 0.5524], ["Zn", "4i", 0.178, 0, 0.2716], ["Zn", "4i", 0.445, 0, 0.18], ["Ga", "4i", 0.0895, 0, 0.6397]], "relaxed_in": "r²SCAN", "starting_structure": "a calculated one from the Alexandria database"}, "values": {"filled_shells": {"Ag 4d": {"electrons_per_atom": 9.8, "centre_eV": -5.48, "lower_mark_eV": -6.8, "upper_mark_eV": -4.2}, "Zn 3d": {"electrons_per_atom": 10.0, "centre_eV": -7.93, "lower_mark_eV": -8.2, "upper_mark_eV": -7.2}, "Ga 4s": {"electrons_per_atom": 1.5, "centre_eV": -6.57, "lower_mark_eV": -9.8, "upper_mark_eV": -1.5}, "Ga 4p": {"electrons_per_atom": 3.0, "centre_eV": -3.83, "lower_mark_eV": -8.0, "upper_mark_eV": -0.7}}, "states_at_the_fermi_level_per_eV_per_atom": 0.24, "mean_states_per_eV_per_atom_in_ranges_from_the_fermi_level": {"−1.5 to 0 eV": 0.26, "−0.3 to 0 eV": 0.25, "0 to 0.3 eV": 0.27, "0 to 1.5 eV": 0.28}, "shares_at_the_fermi_level_percent": {"Ga 4p": 29, "Ag 4d": 8, "Ga 4s": 8, "Zn 3d": 1, "the rest": 54}, "states_at_the_fermi_level_per_eV_per_atom_of_its_element": {"Ag 4d": 0.046, "Zn 3d": 0.006, "Ga 4s": 0.1, "Ga 4p": 0.39}}, "ground_state": {"method": "r²SCAN", "program": "our DFT code", "energy_above_hull_meV_per_atom": 57, "magnetic_order": "none"}, "notes_on_the_results": {"notes": ["Within 1.5 eV of the Fermi level the density of states, per eV and atom and averaged over about 0.1 eV, is highest (0.31) at +0.80 eV. Within 1.5 eV of the Fermi level it is lowest (0.24) at the Fermi level.", "The rest of the states lies in shells that aren't named, such as most elements' outer s, or in no orbital, as between the atoms. At the Fermi level it is so large that the named shells are a poor description. Most metals' empty p shells aren't projected on, so their neighbours' counts and shares take in part of that weight."]}, "run_times": {"this_property": ["Our DFT code, r²SCAN single point with density of states (11 atoms, 400 k-points, 2,268-point k-mesh for the density of states): 81 s on 16 vCPUs (Intel Xeon)."]}}